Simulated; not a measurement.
{"formula": "Y3Al5O12", "space_group": "Ia-3d", "property": "a dopant's or impurity's charge states, levels and formation energy", "of": {"defect": "Sr on Al's site", "site": ["Al", "16a", 0, 0, 0]}, "series": ["Guests on Al's site in Y3Al5O12 (Ia-3d)", "Sr on Al's site in different crystals"], "results": {"r²SCAN": {"method": {"name": "r²SCAN supercell at one k-point, searched from several starting structures in PBEsol, corrected for its size, and set against HSE06's band edges, with the energies of the states that are stable or nearly so from a larger supercell of 160 atoms", "program": "VASP 6.6.1 for the supercells and the alignment of the band edges, and our DFT code for the host's permittivities, gap in HSE06 and competing phases, with our own scripts for the search, the relaxations and the size correction", "known_error": "As it's run here, 23 levels of single acceptors were 0.20 eV from measured ones on average, or 48% of their mean depth, and mostly too deep. It gave no value for 1 more, which may be the harder ones. The tests of the method as it's run here weren't blind: the calculation, and our rules for which values count, were refined after results on those cases had been seen, though nothing was fitted to them. With earlier builds and no larger supercell, a blind test missed our pass mark on 15 acceptors, whose depths were 0.20 eV from measured ones on average (75% of the mean depth), and mostly too large. Localised holes have come out as much as 0.8 eV too deep, which for Zn in Ga₂O₃ was 108% of the measured depth. Formation energies were checked only for 8 interstitial 3d metals in Si, and were 0.43 eV (16%) from measured ones on average, and mostly too low.", "formation_energies": "They are VASP's, all lowered by 0.06 eV, which is our DFT code's difference from it on single points at a charge of −1, each with its own elements. That is because VASP's PAW files here are lighter."}, "values": {"host_band_gap_in_HSE06_eV": 6.25, "stable_charges": [1, 0, -1], "transition_levels": [{"charges": "+1/0", "above_valence_band_eV": null, "below_conduction_band_eV": null}, {"charges": "0/-1", "rests_on": "the carrier's orbital in the distorted cell without it, which avoids self-interaction", "above_valence_band_eV": 1.35, "below_conduction_band_eV": 4.9, "kind": "hole localised at the defect"}], "formation_energy_with_fermi_level_at_valence_band_top_eV": {"+1": 3.78, "0": 4.03, "-1": 5.38}, "formation_energy_with_fermi_level_in_mid_gap_eV": 2.26, "growth_for_these_energies": {"favours_the_defect": "most", "chemical_potentials_from_elements_at_0_K_eV": {"Sr": -5.14, "Al": -6.85}, "in_equilibrium_with": ["O₂ gas at 1000 K and 1 bar", "solid SrAl₂O₄ from the Materials Project", "solid YAlO₃ from the Materials Project"]}, "unpaired_electrons": {"+1": 0, "0": 1, "-1": 0}, "capture_of_a_carrier": {"charge_before": 0, "captures": "electron", "zero_phonon_line_eV": 4.9, "relaxation_energy_eV": 1.43, "mean_phonon_energy_meV": 65, "huang_rhys_factor": 22.0, "classical_barrier_to_nonradiative_capture_eV": 2.1, "emission_peak_if_radiative_eV": 3.47, "emission_width_at_300_K_eV": 0.78}, "further_charges_may_be_stable": true}, "bader_charges": {"method": "Bader's partition of r²SCAN's density in our DFT code, on VASP's structures and spins, in units of e. They are usually much smaller than formal charges.", "by_the_cell's_charge": {"+1": {"guest": 1.56, "atom_that_it_replaces": 2.61, "nearest_neighbours": [{"element": "O", "count": 6, "mean_charge": -1.45, "in_the_perfect_crystal": -1.64}]}, "−1": {"guest": 1.54, "atom_that_it_replaces": 2.61, "nearest_neighbours": [{"element": "O", "count": 6, "in_the_perfect_crystal": -1.64}]}}}, "second_code": {"method": "Our DFT code repeated the stable states in r²SCAN as single points on VASP's structures and spins, with its own PAW files and its own energies of the elements. It then searched each for a lower electronic state, with the spin free and the atoms held. The structures, the band edges, any change in a larger supercell and any hydrogen-like estimate are taken from the first calculation, so those aren't checked. For a localised carrier only the closed shell at its structure was repeated, since its energy is taken from that.", "levels_above_valence_band": {"(0/−1)": {"VASP_eV": 1.35, "dft_eV": 1.34, "difference_as_percent_of_the_gap": -0.2}}, "formation_energy_from_the_elements_in_mid_gap": {"VASP_eV": 4.02, "dft_eV": 3.96, "difference_as_percent": -1.4}, "search_by_charge": {"+1": "It found no state more than 0.05 eV lower.", "−1": "It found no state more than 0.05 eV lower."}}}, "HSE06": {"method": {"name": "HSE06 supercell at one k-point, with the atoms relaxed from where r²SCAN left them after a search in PBEsol, and corrected for its size, with r²SCAN's changes of energy in a larger supercell of 160 atoms", "program": "Our DFT code, after the semilocal runs in VASP 6.6.1, with our own scripts for the search, the relaxations and the size correction", "known_error": "As it's run here, 22 levels of single acceptors were 0.12 eV from measured ones on average, or 29% of their mean depth. It gave no value for 2 more, which may be the harder ones. The tests of the method as it's run here weren't blind: the calculation, and our rules for which values count, were refined after results on those cases had been seen, though nothing was fitted to them. It usually binds a localised hole less deeply than the study in r²SCAN does."}, "values": {"host_band_gap_eV": 6.28, "stable_charges": [1, -1], "transition_levels": [{"charges": "+1/-1", "above_valence_band_eV": 0.88, "below_conduction_band_eV": 5.4}], "further_charges_may_be_stable": true}}, "DD-RSH-CAM": {"method": {"name": "DD-RSH-CAM supercell at one k-point, with the atoms relaxed from where r²SCAN left them after a search in PBEsol, and corrected for its size, with r²SCAN's changes of energy in a larger supercell of 160 atoms", "program": "Our DFT code, after the semilocal runs in VASP 6.6.1, with our own scripts for the search, the relaxations and the size correction", "known_error": "As it's run here, 20 levels of single acceptors were 0.53 eV from measured ones on average, or 122% of their mean depth, and mostly too deep. We count that as a miss. It gave no value for 4 more, which may be the harder ones. The tests of the method as it's run here weren't blind: the calculation, and our rules for which values count, were refined after results on those cases had been seen, though nothing was fitted to them. Localised holes have come out over 1 eV too deep, which for Li in MgO is over 150% of the measured depth."}, "values": {"host_band_gap_eV": 8.08, "stable_charges": [1, -1], "transition_levels": [{"charges": "+1/-1", "above_valence_band_eV": 2.08, "below_conduction_band_eV": 6.0}], "further_charges_may_be_stable": true}}}, "formation_energy_from_the_elements_in_mid_gap": {"about": "The guest comes from its element at 0 K, and any atom that it replaces returns to its own, so no compound limits their chemical potentials. The Fermi level is in the middle of HSE06's gap, and each method has its own lowest charge there. The elements have r²SCAN's structures and magnetic orders in each method, but for weak moments and moves worth under 0.05 eV, and any change that r²SCAN found in a larger supercell is added in each. Unless it's noted otherwise, the r²SCAN and rev-vdW-DF2 values are VASP's, shifted by our DFT code's difference from it on single points in r²SCAN. The HSE06 value comes from the same code and supercells as its levels, with no dispersion forces. The rev-vdW-DF2 value comes from single points in VASP on r²SCAN's structures and spins, at each charge within 0.5 eV of the lowest in r²SCAN. HSE06's and rev-vdW-DF2's formation energies haven't been checked against measurements.", "r²SCAN": {"program": "VASP, shifted towards our DFT code", "charge": -1, "energy_eV": 3.96}, "HSE06": {"program": "our DFT code", "charge": -1, "energy_eV": 3.9, "by_charge_with_fermi_level_at_valence_band_top_eV": {"+1": 5.28, "−1": 7.05}}, "rev-vdW-DF2": {"program": "VASP, shifted towards our DFT code", "charge": -1, "energy_eV": 3.78}, "agreement": {"on_the_sign": "they agree", "spread_eV": 0.18, "spread_as_percent_of_the_mean_size": 5}}, "explaining_quantities": {"about": "These are for the first supercell, and the charges that came out stable, except those whose energy is only an estimate. Each functional relaxes from the last one's structure, and stops once it's predicted to gain under 8 meV more (16 in r²SCAN, after its first step), so distances may be a few hundredths of an Å off its own minimum, or still the last one's. One k-point can split bonds that should be equal, by as much as 6% for a soft centre in a narrow gap, and so a splitting of that size doesn't show a real distortion. A guest's move off its site may be false too. Orbitals are Kohn–Sham ones at the supercell's one k-point, which misses the band edges, and count from that functional's own valence-band top with no correction for the cell's charge, so they aren't transition levels. The nearest atoms needn't all be bonded.", "host_band_edges_on_r²SCAN's_structure_with_the_mean_potentials_aligned": {"r²SCAN": {"valence_band_top_eV": 0.0, "conduction_band_bottom_eV": 5.12}, "HSE06": {"valence_band_top_eV": -0.83, "conduction_band_bottom_eV": 5.42}}, "host_static_permittivity_in_r²SCAN_principal_values": [11.2, 11.2, 11.2], "r²SCAN": {"moments_and_shares": "within VASP's atomic spheres", "nearest_atoms_of_the_replaced_atom_Å": {"O": [1.92, 1.92, 1.92, 1.92, 1.92, 1.92]}, "by_charge": {"+1": {"nearest_atoms_Å": {"O": [2.31, 2.33, 2.34, 2.34, 2.36, 2.49]}, "guest_off_its_site_Å": 0.29, "largest_move_of_a_host_atom_Å": 0.88, "the_cell's_moment_μB": 0, "highest_filled_orbital": {"eV": 0.13, "percent_on_the_guest": 3}, "lowest_empty_orbital": {"eV": 2.82, "percent_on_the_guest": 3}}, "0": {"nearest_atoms_Å": {"O": [2.31, 2.31, 2.32, 2.33, 2.37]}, "guest_off_its_site_Å": 0.15, "largest_move_of_a_host_atom_Å": 0.63, "percent_of_the_trapped_carrier_on_the_guest": 2}, "-1": {"nearest_atoms_Å": {"O": [2.31, 2.32, 2.32, 2.32, 2.32, 2.32]}, "guest_off_its_site_Å": 0.0, "largest_move_of_a_host_atom_Å": 0.42, "the_cell's_moment_μB": 0, "highest_filled_orbital": {"eV": 0.28, "percent_on_the_guest": 3}, "lowest_empty_orbital": {"eV": 5.42, "percent_on_the_guest": 0}}}}, "HSE06": {"moments_and_shares": "Hirshfeld's and Voronoi's, in our DFT code", "nearest_atoms_of_the_replaced_atom_Å": {"O": [1.93, 1.93, 1.92, 1.93, 1.93, 1.93]}, "by_charge": {"+1": {"nearest_atoms_Å": {"O": [2.32, 2.33, 2.33, 2.34, 2.51]}, "guest_off_its_site_Å": 0.26, "largest_move_of_a_host_atom_Å": 0.88, "the_cell's_moment_μB": 0, "highest_filled_orbital": {"eV": 0.12, "percent_on_the_guest": 2}, "lowest_empty_orbital": {"eV": 5.36, "percent_on_the_guest": 4}}, "-1": {"nearest_atoms_Å": {"O": [2.31]}, "guest_off_its_site_Å": 0.0, "largest_move_of_a_host_atom_Å": 0.4, "the_cell's_moment_μB": 0, "highest_filled_orbital": {"eV": 0.25, "percent_on_the_guest": 2}, "lowest_empty_orbital": {"eV": 6.59, "percent_on_the_guest": 0}}}}, "DD-RSH-CAM": {"moments_and_shares": "Hirshfeld's and Voronoi's, in our DFT code", "nearest_atoms_of_the_replaced_atom_Å": {"O": [1.92, 1.92, 1.92, 1.92, 1.92, 1.92]}, "by_charge": {"+1": {"nearest_atoms_Å": {"O": [2.32, 2.33, 2.33, 2.34, 2.52]}, "guest_off_its_site_Å": 0.24, "largest_move_of_a_host_atom_Å": 0.88, "the_cell's_moment_μB": 0, "highest_filled_orbital": {"eV": 0.13, "percent_on_the_guest": 2}, "lowest_empty_orbital": {"eV": 7.72, "percent_on_the_guest": 6}}, "-1": {"nearest_atoms_Å": {"O": [2.31, 2.31, 2.31, 2.31, 2.31, 2.31]}, "guest_off_its_site_Å": 0.0, "largest_move_of_a_host_atom_Å": 0.41, "the_cell's_moment_μB": 0, "highest_filled_orbital": {"eV": 0.25, "percent_on_the_guest": 2}, "lowest_empty_orbital": {"eV": 8.4, "percent_on_the_guest": 0}}}}}, "structure": {"host": {"relaxed_in": "r²SCAN", "relaxed_by": "our DFT code", "cell": {"a": 12.01}, "sites": [["Y", "24c", 0.125, 0, 0.25], ["Al", "16a", 0, 0, 0], ["Al", "24d", 0.375, 0, 0.25], ["O", "96h", 0.0307, 0.0504, 0.649]], "starting_structure": "a measured one from the Crystallography Open Database"}, "defect_in_r²SCAN": {"supercell_vectors_Å": [[6.005, 6.005, -6.005], [6.005, 6.005, 6.005], [6.005, -6.005, -6.005]], "the_16_nearest_atoms_from_the_guest_by_charge_Å": {"+1": [["O", -0.23, 1.1, 2.02], ["O", -2.05, 0.53, -0.99], ["O", 2.22, -0.14, 0.7], ["O", 0.48, -0.64, -2.2], ["O", 0.82, 2.14, -0.56], ["O", -1.1, -2.23, 0.02], ["Al", -1.41, 0.25, 2.98], ["Al", 0.03, -3.11, 1.33], ["Y", 1.65, 0.31, 2.95], ["O", -2.44, -0.97, 2.18], ["O", 1.19, -2.23, 2.31], ["Y", 0.3, -2.89, -1.82], ["Y", -3.21, -1.23, -0.28], ["Al", 3.2, -1.32, -0.13], ["Y", -1.39, 0.18, -3.19], ["Y", 0.14, 3.24, 1.3]], "0": [["O", 0.3, -0.98, -2.06], ["O", 2.07, -0.45, 0.92], ["O", -2.17, 0.25, -0.76], ["O", -0.43, 0.73, 2.16], ["O", -0.84, -2.12, 0.46], ["O", 0.96, 2.16, -0.17], ["Al", 1.46, -0.15, -3.05], ["Y", -1.58, -0.18, -3.0], ["Al", 0.03, 3.11, -1.39], ["Y", 3.14, 1.38, 0.18], ["Y", -0.13, 2.99, 1.69], ["Y", 1.45, -0.07, 3.14], ["Y", -0.12, -3.16, -1.41], ["Al", -3.16, 1.42, 0.06], ["Y", -3.08, -1.6, 0.1], ["Al", 3.09, -1.62, 0.15]], "-1": [["O", 0.85, 2.12, -0.37], ["O", 0.37, -0.85, -2.12], ["O", 2.12, -0.37, 0.85], ["O", -0.37, 0.85, 2.12], ["O", -2.12, 0.37, -0.85], ["O", -0.85, -2.12, 0.37], ["Y", 3.07, 1.51, 0.06], ["Y", 0.05, 3.07, 1.51], ["Y", 1.52, 0.06, 3.07], ["Y", -3.07, -1.51, -0.06], ["Y", -1.52, -0.06, -3.07], ["Y", -0.06, -3.07, -1.52], ["Al", 3.13, -1.52, 0.04], ["Al", 1.51, -0.03, -3.13], ["Al", -3.13, 1.52, -0.04], ["Al", 0.03, 3.13, -1.52]]}}}, "notes": {"on all the methods": ["Charges from +1 to −1 were calculated, in a supercell of 80 atoms whose images lie 10.4 Å apart. There, at one mean-value k-point, away from Γ, VASP relaxed 48 defect structures with PBEsol, and then, with r²SCAN, the best at each charge that the defect held. A relaxation stops, often at its first step in the second functional, once it is predicted to gain under 4 meV more in the first or 8 meV in the second (16 after its first step), and that gain is counted. One that runs out of steps may have up to 50 meV left. The size correction (after Kumagai and Oba) uses a static permittivity of 11.2. Of the structures in PBEsol, 4 began from random distortions on the reported site, at a charge of −1. Where PBEsol left other forms near the best there, the lowest few were relaxed in r²SCAN too. Next, one in PBEsol began from the best structure of a nearby charge. Last, at +1, eleven in PBEsol began with two of the host's O atoms joined, which led to a lower state at a charge of +1. That stage, with its finds carried to nearby charges, lowered the first supercell's own state by 0.88 eV at +1. Each of two sites of Al had its own search through the charges. The numbers here are for the site Al1, on which the defect costs least in r²SCAN, to within 0.05 eV, at a charge of 0.", "The levels on the other site are only for information, and are from r²SCAN's energies in the first supercell, counted from HSE06's valence-band top. On Al2 it costs 0.85 eV more in mid-gap, and has (0/−1) at 2.05 eV.", "The search didn't go past a charge of +1, at which two O are bonded to each other. Such a state can often take a further hole, so a higher charge may be stable.", "This Sr has no valence electron left to give once the defect's charge is −1, so at +1 the further holes are on the host's atoms.", "Only the nearest neighbours are listed, so longer bonds may be left out.", "An element's sites are numbered in the order in which the structure lists them.", "Every value leaves out spin–orbit coupling, which in r²SCAN hardly changes the host's gap.", "The host was relaxed with its symmetry kept. On a coarser k-mesh that both codes took, VASP's gap with the supercell's PAW files differs from our DFT code's in HSE06 by +0.012 eV (+0.2%).", "DD-RSH-CAM's share of exact exchange comes from the electronic permittivity in r²SCAN, and wasn't made self-consistent. Fitted to the screening in the random-phase approximation on r²SCAN's bands, its inverse range is 1.45 Å⁻¹.", "The search can still miss a lower structure. In 91 settled defects of a random sample, twelve further random starting structures at each charge that they held lowered the least energy at some Fermi level by over 0.1 eV in 11, in r²SCAN's first supercell. The median of those falls was 0.4 eV (17% of the gap), and the largest 1.9 eV. Counting unstable charges too, 27 of 424 states fell by over 0.1 eV. This record's values include no such further random structures.", "To scale any error here, 0.1 eV is 1.6% of this crystal's gap in HSE06. The tests and other runs of ours that the methods' notes cite mostly used earlier builds of the programs."], "on r²SCAN": ["Aligned by the mean electrostatic potential, HSE06's valence-band top lies 0.83 eV below r²SCAN's, and its conduction-band bottom 0.31 eV above r²SCAN's, whose gap is 5.12 eV with the supercell's settings. Unless it is said below, a deep level stays put while those edges move, so its depth changes by that edge's shift.", "With r²SCAN, VASP also relaxed the states that are stable or nearly so in a larger supercell, of 160 atoms whose images lie 12.0 Å apart, and corrected them likewise. That changed their energies by +0.11 eV at +1, +0.02 eV at 0 with the hole trapped and −0.20 eV at −1. The results include those changes, while the structures are the first cell's. Any other charge takes the change of the nearest one that was repeated without a trapped carrier. A still larger cell might move (0/−1) and the formation energy by up to as much again, either way.", "The level (+1/0) isn't settled, since if the localised hole comes out too deep, it comes out too near the valence band. The crossing (+1/−1) doesn't depend on that, and lies 0.80 eV above the valence-band top. At the level (0/−1) the hole is localised on a pair of O that were 2.61 Å apart. Its energy is taken from the orbital that it empties, in the distorted cell with that orbital filled, since r²SCAN would spread it out, and moves with the valence-band top from r²SCAN to HSE06.", "At a charge of −1, it has 6 O at 2.32 Å, where Al had 6 O at 1.92 Å. At a charge of +1, it has 6 O at 2.31 to 2.49 Å, where Al had 6 O at 1.92 Å, and lies 0.3 Å off the site, and one O atom has moved 0.9 Å away from the defect's site, and two O have formed a bond of 1.54 Å. At a charge of 0 the defect has the localised hole. It is shared by two O, which close from 2.61 to 2.29 Å and hold 48% and 34% of its orbital.", "At a charge of 0 the defect can capture an electron from the conduction-band bottom, which frees 4.90 eV. The atoms then move, by 3.1 amu^½ Å in mass-weighted distance, and give 1.43 eV to phonons, so the emission peaks at 3.47 eV. That relaxation includes its change of +0.01 eV from the first supercell to the larger one in r²SCAN, since that cell changed the two charges' energies unequally. Of the first supercell's 1.42 eV, 0.37 eV is the correction for the cell's size, mostly for the ions' polarisation beyond it. The motion and its forces are only those within the cell. By the forces that set off that motion, the phonons' mean energy is 65 meV, and so the Huang–Rhys factor is 22. That makes the band 0.72 eV wide at half its height in the cold, and 0.78 eV at 300 K. The two states' parabolas cross 2.1 eV up, which is the classical barrier to capture without light. Any error in HSE06's gap passes into these energies. Stiff modes rule the phonons' mean energy, so the Huang–Rhys factor is a lower bound. The electron is taken from its band's edge, though by this method it first traps itself in this crystal, by perhaps 0.25 eV, which would lower the zero-phonon line by as much. In our tests of an earlier version of this method in GaN, emission peaks were 0.15 to 0.9 eV too low, or 4 to 26% of its gap.", "By this method a hole also traps itself in the perfect crystal, by 0.66 eV, so no more than the rest of its depth binds it to the defect.", "These numbers aren't settled, and are only for information. Counted from the valence-band top, the runs put the level (+1/0) at 0.25 eV.", "O₂ is taken as no richer than at 1000 K and 1 bar, and all else is at 0 K. With the Fermi level less than 0.87 eV below the conduction-band bottom its energy is below zero, so it would form until it had pushed the Fermi level back.", "The supercell's shape and volume were held, and the strain around this Sr reaches its images, so the formation energies may be too high or too low.", "The charge 0 may not be stable, since its hole moves with a band edge that may lie far beyond HSE06's. HSE06 often makes so wide a gap too narrow, by a few tenths of an eV or, in the widest, by over 2 eV, so levels may lie further from one edge or both than is given, and one just inside the true gap may be missed. The edges' error also passes into the formation energies of charged states, and of those with a shallow or localised carrier.", "The chemical potentials rest on energies at 0 K in r²SCAN, by our DFT code, of the elements, the host and any competing phases, each relaxed within its symmetry and searched for lower magnetic states in small cells. Those phases were picked from lists of known and predicted crystals by earlier calculations and learned potentials' estimates, so one may have been missed. Unmeasured cells that seem to be only the host with a little of the guest weren't counted.", "Between the charges +1 and −1 this Sr's Bader charge changes by only 0.02 e, so the carriers that make that difference probably lie mostly on the host's atoms."], "on HSE06": ["Our DFT code then relaxed the perfect cell and four of the defect's structures in HSE06, on the same lattice. The perfect cell's atoms moved by up to 0.01 Å, which gained 0.02 eV, and the defect's structures were given the same moves beforehand. The valence-band top and the gap of 6.28 eV are HSE06's by our DFT code for the crystal's own cell, whose atoms were relaxed likewise, but on a k-mesh and with its symmetry kept. That widened the gap by 0.03 eV.", "At each structure's end our DFT code searched for a lower electronic state, with the net spin free. The atoms were held in that search, so it can miss a state that is lower only once they have moved. For the states that count it found none more than 0.03 eV lower.", "With r²SCAN, VASP also relaxed the states that are stable or nearly so in a larger supercell, of 160 atoms whose images lie 12.0 Å apart, and corrected them likewise. That changed their energies by +0.11 eV at +1, +0.02 eV at 0 and −0.20 eV at −1. HSE06 wasn't run in that cell, and its energies at those charges are given the same changes. A still larger cell might move a level by up to as much again, either way. Any other charge takes the change of the nearest one that was repeated without a trapped carrier. Where its own hole is spread and not trapped, that state takes the change of the one without it.", "As the Fermi level rises through the gap, the defect's charge goes from +1 to −1. (+1/−1) lies 0.88 eV above the valence-band top and 5.40 eV below the conduction-band bottom. It takes more than one electron at once (negative U), and there the charge 0 lies 0.12 eV higher.", "Counting from the valence-band top, the study from r²SCAN's energies, in HSE06's gap of 6.25 eV on r²SCAN's structure, has (+1/0) unsettled at 0.25 eV; (0/−1) at 1.35 eV. That study's energy at a charge of 0 isn't plain r²SCAN's, whose self-interaction tends to spread a carrier. The trapped hole's energy is taken from its orbital, as calculated in the same structure without that carrier.", "At a charge of −1, it has 6 O at 2.30 Å, where Al had 6 O at 1.93 Å. At a charge of +1, it has 6 O at 2.30 to 2.51 Å, where Al had 6 O at 1.93 Å, and lies 0.3 Å off the site, and 2 O atoms have moved 0.7 to 0.9 Å off their sites, and two O have formed a bond of 1.47 Å.", "The defect's own relaxation in HSE06 gained 0.07 eV at +1, 0.01 eV at 0 and 0.02 eV at −1. With self-interaction taken out, the study in r²SCAN traps a hole 1.35 eV from the valence-band top, at a charge of 0. Methods can differ by half an eV or more on such a carrier, even on one structure.", "The following capture's numbers are only for information, and aren't settled, since one of its two states isn't counted as stable. At a charge of 0 the defect can capture an electron from the conduction-band bottom, which frees 5.52 eV. That relaxation includes its change of +0.01 eV from the first supercell to the larger one in r²SCAN, since that cell changed the two charges' energies unequally. Of the first supercell's 1.56 eV, 0.34 eV is the correction for the cell's size, mostly for the ions' polarisation beyond it. The motion and its forces are only those within the cell. By the forces that set off that motion, the phonons' mean energy is 66 meV, and so the Huang–Rhys factor is 24. That makes the band 0.76 eV wide at half its height in the cold, and 0.82 eV at 300 K. The two states' parabolas cross 2.5 eV up, which is the classical barrier to capture without light. Any error in HSE06's gap passes into these energies. This capture is at the level (0/−1), 0.76 eV above the valence-band top and 5.52 eV below the conduction-band bottom. That isn't among the levels above, since the state at a charge of 0 misses being stable by 0.12 eV where it comes nearest. In that state, with one unpaired electron and 85% of the atoms' spin on two O, it has 6 O at 2.30 to 2.39 Å, where Al had 6 O at 1.93 Å.", "HSE06 often makes so wide a gap too narrow, by a few tenths of an eV or, in the widest, by over 2 eV, so levels may lie further from one edge or both than is given, and one just inside the true gap may be missed."], "on DD-RSH-CAM": ["Our DFT code then relaxed the perfect cell and four of the defect's structures in DD-RSH-CAM, on the same lattice. The perfect cell's atoms moved by up to 0.02 Å, which gained 0.08 eV, and the defect's structures were given the same moves beforehand. The valence-band top and the gap of 8.08 eV are DD-RSH-CAM's by our DFT code for the crystal's own cell, whose atoms were relaxed likewise, but on a k-mesh and with its symmetry kept. That widened the gap by 0.01 eV. DD-RSH-CAM's share of exact exchange falls from 100% at short range to 29% at long range, which is the inverse of the crystal's electronic permittivity, and is half way between at 0.3 Å.", "At each structure's end our DFT code searched for a lower electronic state, with the net spin free. The atoms were held in that search, so it can miss a state that is lower only once they have moved. For the states that count it found none more than 0.03 eV lower.", "With r²SCAN, VASP also relaxed the states that are stable or nearly so in a larger supercell, of 160 atoms whose images lie 12.0 Å apart, and corrected them likewise. That changed their energies by +0.11 eV at +1, +0.02 eV at 0 and −0.20 eV at −1. DD-RSH-CAM wasn't run in that cell, and its energies at those charges are given the same changes. A still larger cell might move a level by up to as much again, either way. Any other charge takes the change of the nearest one that was repeated without a trapped carrier. Where its own hole is spread and not trapped, that state takes the change of the one without it.", "As the Fermi level rises through the gap, the defect's charge goes from +1 to −1. (+1/−1) lies 2.08 eV above the valence-band top and 6.00 eV below the conduction-band bottom. It takes more than one electron at once (negative U), and there the charge 0 lies 0.15 eV higher.", "Counting from the valence-band top, the study from r²SCAN's energies, in HSE06's gap of 6.3 eV, has (+1/0) unsettled at 0.25 eV; (0/−1) at 1.35 eV. That puts (0/−1) 4.90 eV below HSE06's conduction-band bottom. That study's energy at a charge of 0 isn't plain r²SCAN's, whose self-interaction tends to spread a carrier. The trapped hole's energy is taken from its orbital, as calculated in the same structure without that carrier.", "At a charge of −1, it has 6 O at 2.31 Å, where Al had 6 O at 1.92 Å. At a charge of +1, it has 6 O at 2.30 to 2.52 Å, where Al had 6 O at 1.92 Å, and 2 O atoms have moved 0.7 to 0.9 Å off their sites, and two O have formed a bond of 1.44 Å.", "The defect's own relaxation in DD-RSH-CAM gained 0.16 eV at +1, 0.06 eV at 0 and 0.03 eV at −1. With self-interaction taken out, the study in r²SCAN traps a hole 1.35 eV from the valence-band top, at a charge of 0. Methods can differ by half an eV or more on such a carrier, even on one structure.", "The following capture's numbers are only for information, and aren't settled, since one of its two states isn't counted as stable. At a charge of 0 the defect can capture an electron from the conduction-band bottom, which frees 6.15 eV. The atoms then move, by 3.3 amu^½ Å in mass-weighted distance, and give 1.77 eV to phonons, so the emission peaks at 4.38 eV. That relaxation includes its change of +0.01 eV from the first supercell to the larger one in r²SCAN, since that cell changed the two charges' energies unequally. Of the first supercell's 1.76 eV, 0.33 eV is the correction for the cell's size, mostly for the ions' polarisation beyond it. The motion and its forces are only those within the cell. By the forces that set off that motion, the phonons' mean energy is 65 meV, and so the Huang–Rhys factor is 27. That makes the band 0.80 eV wide at half its height in the cold, and 0.87 eV at 300 K. The two states' parabolas cross 2.7 eV up, which is the classical barrier to capture without light. Any error in DD-RSH-CAM's gap passes into these energies. This capture is at the level (0/−1), 1.93 eV above the valence-band top and 6.15 eV below the conduction-band bottom. That isn't among the levels above, since the state at a charge of 0 misses being stable by 0.15 eV where it comes nearest. In that state, with one unpaired electron and 88% of the atoms' spin on two O, it has 6 O at 2.30 to 2.40 Å, where Al had 6 O at 1.92 Å.", "In our tests on oxides of Zn, Cd or main-group metals, DD-RSH-CAM's gap was usually wider than the measured one, in nine of them by 0.7 eV on average. So this gap may be too wide, and levels may lie nearer one edge or both than is given."]}, "run_times": ["HSE06 single point, with a search for lower states, in our DFT code, 2 runs (80 atoms): 122 to 205 s each on 8 vCPUs (AMD EPYC, Intel Xeon).", "HSE06 relaxation, with a search for lower states, in our DFT code, 5 runs (80 atoms): 130 to 2,149 s each on 8 vCPUs (AMD EPYC, Intel Xeon).", "HSE06 band edges of the host in our DFT code (80 atoms): 66 s on 16 vCPUs (AMD EPYC).", "HSE06 relaxation of the host's own cell in our DFT code (80 atoms): 94 s on 8 vCPUs (AMD EPYC).", "HSE06 band edges of the host in our DFT code (80 atoms): 434 s on 8 vCPUs (Intel Xeon).", "DD-RSH-CAM single point, with a search for lower states, in our DFT code, 2 runs (80 atoms): 208 to 325 s each on 8 vCPUs (AMD EPYC, Intel Xeon).", "DD-RSH-CAM relaxation, with a search for lower states, in our DFT code, 5 runs (80 atoms): 237 to 1,883 s each on 8 vCPUs (AMD EPYC, Intel Xeon).", "DD-RSH-CAM band edges of the host in our DFT code (80 atoms): 80 s on 16 vCPUs (AMD EPYC).", "DD-RSH-CAM relaxation of the host's own cell in our DFT code (80 atoms): 570 s on 8 vCPUs (Intel Xeon).", "DD-RSH-CAM band edges of the host in our DFT code (80 atoms): 540 s on 8 vCPUs (Intel Xeon).", "HSE06 single point of a reference in our DFT code, 2 runs (1 atoms): 11 to 17 s each on 8 vCPUs (AMD EPYC).", "r²SCAN single point, with a search for lower states, in our DFT code, 4 runs (80 atoms): 51 to 209 s each on 8 vCPUs (Intel Xeon).", "r²SCAN single point of a reference in our DFT code, 2 runs (1 atoms): 3 s each on 8 vCPUs (AMD EPYC)."]}